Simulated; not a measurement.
{"formula": "Ti4V3Mo4", "space_group": "C2/m", "property": "relaxed structure and formation energy", "method": {"name": "r²SCAN", "program": "dft", "known_error": "On magnetic metals in our tests, it missed measured formation enthalpies by 0.08 eV per atom and volumes by 2% on average. Its competing phases and elements may have used any of our builds. Put on one zero, their energies agreed within 0.13 meV per atom in nine of ten, but about one magnetic run in fifty ended in another state."}, "notes": ["A learned potential took the relaxation's first steps, and DFT finished it. No distortion of lower symmetry was looked for, except any that an order of spins or orbitals brings, so the crystal may be unstable against one.", "The hull is built from a list of measured and predicted phases of these elements, in the same method. Most of those were relaxed by a learned potential and then loosely by DFT, which in a few left the potential's cell as it was.", "In our tests the cohesive energies of 22 transition metals missed by 0.4 eV per atom on average, and a compound carries its elements' errors in proportion.", "The states at the Fermi level are averaged over about 0.1 eV.", "A label such as Ti1 counts that element's sites, in the structure's order.", "The formation energy is relative to ω-Ti (lower in r²SCAN than its usual form), bcc V and bcc Mo.", "Our list of phases has no other structure of this formula, so none was compared.", "r²SCAN can give a metal moments that are too large, or that the real one lacks, and can choose the wrong order."], "structure": {"cell": {"a": 28.003, "b": 4.35, "c": 2.783, "beta": 93.83}, "sites": [["Ti", "4i", 0.09, 0, 0.6955], ["Ti", "4i", 0.2742, 0, 0.2243], ["V", "2a", 0, 0, 0], ["V", "4i", 0.3644, 0, 0.876], ["Mo", "4i", 0.1798, 0, 0.4325], ["Mo", "4i", 0.4547, 0, 0.6483]], "relaxed_in": "r²SCAN", "before_relaxation": {"source": "a calculated one from the Alexandria database", "space_group": "C2/m", "cell": {"a": 28.151, "b": 4.326, "c": 2.791, "beta": 94.08}, "sites": [["Ti", "4i", 0.09, 0, 0.693], ["Ti", "4i", 0.2746, 0, 0.2265], ["V", "2a", 0, 0, 0], ["V", "4i", 0.364, 0, 0.8754], ["Mo", "4i", 0.1795, 0, 0.4314], ["Mo", "4i", 0.4548, 0, 0.6471]]}}, "values": {"formation_energy_eV_per_atom": -0.063, "energy_above_hull_meV_per_atom": 40, "cohesive_energy_eV_per_atom": 5.09, "band_gap_eV": 0.0, "states_at_fermi_level_per_eV_per_atom": 0.93, "unenhanced_sommerfeld_coefficient_mJ_per_K2_per_mol_of_atoms": 2.2, "density_g_per_cm3": 7.15, "volume_Å3_per_atom": 15.38, "magnetic_order": "antiferromagnetic", "kind_of_order_is_decided_in_this_method": true, "net_moment_μB_per_formula_unit": 0.0, "dimensions_of_bonding": 3, "is_polar": false, "nearest_neighbours_Å": {"V–Mo": 2.62, "Ti–Mo": 2.66}, "neighbours": {"Ti1": "6 Mo (3 at 2.66 to 2.67 and 3 at 3.14 to 3.15 Å), 6 V at 2.71 to 3.07 Å and 2 Ti at 2.78 Å", "Ti2": "6 Mo (3 at 2.67 to 2.74 and 3 at 3.17 to 3.33 Å), 2 V at 2.77 and 3.01 Å and 6 Ti (2 at 2.78, 2 at 2.81 and 2 at 3.03 Å)", "V1": "8 Mo (4 at 2.67 and 4 at 3.15 Å), 4 Ti (2 at 2.71 and 2 at 3.07 Å) and 2 V at 2.78 Å", "V2": "6 Mo (2 at 2.62, 1 at 2.65 and 3 at 3.21 Å), 6 Ti at 2.75 to 3.03 Å and 2 V at 2.78 Å", "Mo1": "4 V (2 at 2.62 and 2 at 3.21 Å), 8 Ti (4 at 2.67 to 2.74 and 4 at 3.14 to 3.33 Å) and 2 Mo at 2.78 Å", "Mo2": "6 V (3 at 2.65 to 2.67 and 3 at 3.15 to 3.21 Å), 4 Ti (2 at 2.66 and 2 at 3.15 Å) and 4 Mo (1 at 2.72, 2 at 2.78 and 1 at 3.10 Å)"}, "lowest_mixture_of_other_formulas": [{"formula": "Ti2Mo", "space_group": "C2/m", "share_of_atoms": 0.545, "formation_energy_eV_per_atom": -0.087, "structure_is_by_analogy": true}, {"formula": "V3Mo2", "space_group": "R-3m", "share_of_atoms": 0.455, "formation_energy_eV_per_atom": -0.121, "structure_is_by_analogy": true}], "energy_above_that_mixture_meV_per_atom": 40}, "run_times": {"relaxation_and_ground_state": ["The learned potential PET-OMat, first guess at the structure, which DFT may not use (11 atoms): 10 s on 4 vCPUs (AMD EPYC).", "r²SCAN single point, 3 runs (11 atoms): from 14 s (192 k-points, light settings) to 24 s (56 k-points, spin-polarised) on 4 vCPUs (AMD EPYC), summing to 58 s.", "r²SCAN single point, 20 runs (spin-polarised): from 9 s (11 atoms, 200 k-points, light settings) to 68 s (22 atoms, 110 k-points, light settings) on 16 vCPUs (AMD EPYC), summing to 9.0 min.", "r²SCAN relaxation, 4 runs (spin-polarised): from 34 s (11 atoms, 240 k-points, 6 steps) to 76 s (22 atoms, 120 k-points, 9 steps) on 16 vCPUs (AMD EPYC), summing to 3.1 min.", "r²SCAN single point with band energies (22 atoms, 288 k-points, bands at 204 k-points, spin-polarised): 83 s on 16 vCPUs (AMD EPYC).", "Together these used 3.7 vCPU-hours."]}}